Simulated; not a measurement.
{"series": "Co(CO)(NO)* → Co(NO)* + CO* on CoAl(110)", "what_changes": "the layer that covers the face", "about": "These values are gathered from the members' own records, and the series may have further members that aren't given here. A pair of members is compared in the methods that have both. The methods disagree on it if two put it in opposite orders, each by more than any stated margin, and it's otherwise too close to tell if one is within that margin. Signs are counted likewise. A percentage is null where the mean size is within the margin. Agreement between methods doesn't show that they're right.", "quantities": [{"quantity": "the top above the reactants, in eV", "methods_and_checks": ["Plane-wave PAW DFT. rev-vdW-DF2 made the structures and vibrations, from starts that learned potentials proposed, and r²SCAN+rVV10, optB88-vdW and RPBE are single points on those structures. optB88-vdW is close kin to rev-vdW-DF2, so their agreement shows little. RPBE has no dispersion, so it binds large fragments too weakly, to the slab and to each other. A star marks what is adsorbed. Energies are electronic, with no zero-point energy unless they say so. PET-MAD ran with D3 dispersion. A covered cell keeps its whole layer, and no barrier to getting through that is counted. Against 15 barriers of small molecules on Ru, Rh, Ir and NiAl, derived from measurements (three are those of functionals that match molecular beams, one of them RPBE), the mean absolute error was 0.41 eV (46% of the mean size) in rev-vdW-DF2, 0.50 (55%) in r²SCAN+rVV10, 0.35 (39%) in optB88-vdW and 0.16 (18%) in RPBE. On average rev-vdW-DF2 put the 7 from the gas 0.56 eV (77%) too low, the 5 splittings on the surface 0.29 eV (31%) too low and the 3 recombinations 0.28 eV (22%) too high. In rev-vdW-DF2, 29 differences between them of over 0.2 eV (0.87 on average) were 58% off, and 86% had the right sign. So rev-vdW-DF2 missed our pass mark (0.2 eV and 25%, with differences under 50% off and 85% right in sign). RPBE met it. Trends between faces are barely tested. No measured case had a halogen, a precursor or a large ligand, or was on Mo or a silicide. That check is of clean faces. Among spectators only two values were checked, water's binding among O on Ru and CO's barrier to burning among O on Rh (with 0.44 of a layer, against the measured 0.5), and the mean absolute error was 0.18 eV (20% of the mean size) in rev-vdW-DF2, 0.33 (37%) in r²SCAN+rVV10, 0.18 (21%) in optB88-vdW and 0.27 (30%) in RPBE. These are too few for a pass."], "members": [{"member": "none", "rev-vdW-DF2": 0.35, "r²SCAN+rVV10": 0.48, "optB88-vdW": 0.28, "RPBE": -0.03}, {"member": "O*, 10 in the cell, or 11.0 a nm²", "note": "Its own record lists doubts.", "rev-vdW-DF2": 0.52, "r²SCAN+rVV10": 0.79, "optB88-vdW": 0.52, "RPBE": 0.34}], "agreement": {"margin": 0.05, "all methods but RPBE": {"on_each_member's_sign": {"agree": 2, "disagree": 0}, "on_each_pair's_order": {"agree": 1, "disagree": 0}}, "all methods": {"on_each_member's_sign": {"agree": 1, "disagree": 0, "too_close_to_tell": 1}, "on_each_pair's_order": {"agree": 1, "disagree": 0}}, "r²SCAN+rVV10 against rev-vdW-DF2": {"on_each_member's_sign": {"agree": 2, "disagree": 0}, "on_each_pair's_order": {"agree": 1, "disagree": 0}, "mean_difference": 0.2, "mean_absolute_difference_as_percent_of_the_mean_size": 46.0, "mean_absolute_difference_in_changes_between_members_as_percent_of_their_mean_size": 82.4}, "optB88-vdW against rev-vdW-DF2": {"on_each_member's_sign": {"agree": 2, "disagree": 0}, "on_each_pair's_order": {"agree": 1, "disagree": 0}, "mean_difference": -0.035, "mean_absolute_difference_as_percent_of_the_mean_size": 8.0, "mean_absolute_difference_in_changes_between_members_as_percent_of_their_mean_size": 41.2}, "RPBE against rev-vdW-DF2": {"on_each_member's_sign": {"agree": 1, "disagree": 0, "too_close_to_tell": 1}, "on_each_pair's_order": {"agree": 1, "disagree": 0}, "mean_difference": -0.28, "mean_absolute_difference_as_percent_of_the_mean_size": 64.4, "mean_absolute_difference_in_changes_between_members_as_percent_of_their_mean_size": 117.6}}}]}